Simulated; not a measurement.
{"film": "amorphous In–Ga–Zn oxide (In:Ga:Zn = 5:1:6)", "defect": "one H in an oxygen vacancy", "method": "Plane-wave PAW DFT in VASP 6.6.1, with the potentials In_d, Ga_d_GW, Zn, O and H, at 450 eV, in a periodic amorphous cell of about 72 metal atoms, made self-consistent at the one k-point (¼, ¼, ¼). Each run begins with a rough one in PBEsol, which in a charged cell gives a BRMIX warning, as it starts from neutral atoms. Every run is a single point at a structure that r²SCAN relaxed in our DFT code, in a cell that a learned potential had quenched. A defect's structure is a minimum from a search about one site. It needn't be the lowest there, nor its charge the stable one. The cell has one defect for about 100 O, and a uniform background cancels any charge. Its O are matched to the perfect film's by the least movement, which also names any vacant site, and a distance from the defect is from the nearest of that site and its H. r²SCAN and LAK are meta-GGAs, and HSE06 is a screened hybrid. A shift is a core electron's binding energy, as XPS sees it, less its element's mean in the perfect cell. An initial-state shift has no hole, and is that of the depth of r²SCAN's 1s level, for the metals too. A shift with the hole comes from the cost in total energy of taking an electron from one atom's O 1s, In 3d, Ga 2p or Zn 2p shell and out of the cell, while the valence electrons relax, without spin, and the atoms and the other core electrons are held. That cost less the 1s level's depth is set against its mean over eight O, or two atoms of that metal, drawn at random from the perfect cell, and the difference is added to the initial-state shift. A defect's cell is aligned with the perfect one on the levels of the half of the atoms that lie furthest from the defect. The atoms described are any hydroxyl's O, the nearest metal to any H on metal and, where electrons are trapped, the nearby metal or pair of metals whose spheres gain most s electrons in r²SCAN. Beside an H, those must also match the metals that hold the electrons in our DFT code. If that leaves no O or no metal, the most changed one is added, which is that within 4 Å whose 1s level the defect moves most, up or down. In, Ga and Zn count as bonded to O within 2.65, 2.35 and 2.5 Å, and to H within 2.45, 2.2 and 2.25, and H to O within 1.3.", "film's_making": "The film is modelled by 7 cubic, periodic and stoichiometric cells of 162 atoms, with no surface and no hydrogen of their own. A learned potential cooled each from a melt, at 10 K/ps from 1,900 to 700 K, at no pressure. 1 more of this film's cells was dropped for beginning to crystallise. r²SCAN relaxed the cells to zero pressure, though a cube keeps a shear stress of about 1 GPa, and aged them: it put a vacancy (neutral, and +2) or a proton at each O, or a hydride beside each metal atom, relaxed, undid that and relaxed again, and kept any form that was over 0.04 eV lower with no O–O or metal–metal bond. A wider search can still find lower ones. A sputtered or ALD film isn't made so, and its structure may differ.", "known_errors": "An initial-state shift can have the wrong sign beside a defect: in our first 450 or so defects, r²SCAN's hole added 0.4 to 1.0 eV at a hydroxyl, and took 0.3 to 1.0 eV from a metal with trapped electrons, 0.2 ± 0.1 from a hydride's metal and 0.1 ± 0.2 from an O beside a vacancy. Beside a charged defect that was alone, with no free carriers, the shifts would be roughly 0.2 eV higher for each positive charge and lower for each negative one, which can be 100% of them, and that isn't added. The few drawn atoms leave the zero of the shifts with a hole unsure by about 0.04 eV, or 8% of a shift of 0.5 eV. In five defects' cells, a cutoff of 600 eV or four k-points moved r²SCAN's shifts by at most 0.01 eV, or 2% of their mean size. Between gases, such shifts were within about 5% of those of PySCF with all electrons, though each metal had only two or three gases. No larger cell was tried, and no second code has repeated a film.", "lab_check": "Against hydroxyls' measured O 1s shifts in eight crystalline hydroxides and oxyhydroxides, r²SCAN's were 14% (0.16 eV) off on average, mostly too small, which passes our bar of 25%. LAK's and HSE06's were 12% off. In amorphous InGaZnO₄, ZnGa₂O₄ and ZnAl₂O₄, seven separations of O 1s from a metal's line, less the same in that metal's own oxide, were 92% (0.23 eV) off in r²SCAN, which misses that bar, though the sources themselves scatter by 0.1 to 0.3 eV. The shifts of metal–metal bonds in GaSe and InSe had the right sign and were 33% too small, but are too few for a test. No shift at a vacancy or a hydride was checked.", "series": "XPS shifts: single H atoms in oxygen vacancies in amorphous In–Ga–Zn oxide (In:Ga:Zn = 5:1:6)", "cell": {"name": "cell 6, site 133", "atoms_with_no_defect": "In30 Ga6 Zn36 O90", "side_Å": 12.75, "film's_density_g/cm³": 6.14}, "charge": "+1", "hydrogen_is": "H on metal", "metals_about_the_vacant_site_in_the_perfect_film": "In3", "atoms_within_4_Å_of_the_defect_or_described_below,_by_their_numbers_in_this_cell,_xyz_in_Å": "the vacant site: -0.16 0.21 0.38; H 161: 0.00 0.00 0.00; In 9: -0.77 -0.75 -1.63; In 20: 1.86 0.13 0.75; In 19: -0.48 1.88 2.26; O 141: 2.43 -0.22 -1.19; O 83: 1.52 1.55 2.20; O 81: -1.63 -2.35 -0.28; O 160: -0.60 0.03 3.26; O 113: -2.76 0.09 -1.07; O 154: -2.42 1.95 1.42; O 135: 1.98 2.29 -0.61; O 127: 0.75 -2.23 -2.15; O 146: -1.10 2.71 -1.48; In 16: 1.22 1.81 -2.43; O 76: 0.21 0.22 -3.34; Zn 71: 0.68 -1.56 3.21; O 108: 2.31 -1.45 2.12; In 23: -3.64 0.35 0.81; Ga 32: -1.90 -2.63 1.50; O 73: -2.98 -1.12 2.21; Zn 49: -0.12 -3.62 -1.02; O 136: -0.12 3.88 1.34; Zn 61: -1.80 3.64 0.14; In 28: 2.74 -2.29 -1.33; O 119: 1.37 -3.63 0.30; O 158: -0.48 -3.02 2.60", "atoms": [{"line": "O 1s of atom 83", "is": "the most changed O within 4 Å", "neighbours_(and_how_many_O_each_metal_has)": "In at 2.03 Å (5 O), In at 2.06 Å (5 O), In at 2.10 Å (5 O)", "from_the_defect_Å": 2.82, "in_the_perfect_film": "In at 2.06 Å (5 O), In at 2.07 Å (6 O), In at 2.11 Å (6 O)", "moved_from_there_Å": 0.1, "initial-state_shift_in_r²SCAN_eV": -0.14, "of_which_the_change_from_the_perfect_film_eV": 0.54, "shift_with_the_hole_eV": {"r²SCAN": -0.17, "LAK": -0.17, "HSE06": -0.15}}, {"line": "In 3d of atom 9", "is": "the nearest metal to an H on metal", "neighbours": "O at 2.15, 2.18, 2.20, 2.23 and 2.27 Å; H at 1.96 Å; nearest metal Zn at 3.01 Å", "from_the_defect_Å": 1.96, "in_the_perfect_film": "O at 2.10, 2.20, 2.22, 2.23, 2.25 and 2.25 Å; nearest metal Zn at 3.04 Å", "moved_from_there_Å": 0.21, "initial-state_shift_in_r²SCAN_eV": 0.43, "of_which_the_change_from_the_perfect_film_eV": 0.41, "shift_with_the_hole_eV": {"r²SCAN": 0.24, "LAK": 0.26, "HSE06": 0.25}}], "other_atoms_within_4_Å": {"columns": "the atom (and its neighbours), its distance from the defect in Å, its initial-state shift in r²SCAN, and the change in that from the perfect film, in eV", "rows": ["In 20 (5 O and 1 H, was 6 O) 2.01 0.16 0.72", "In 19 (5 O, was 6 O) 2.54 0.08 0.46", "O 141 (In3) 2.71 -0.44 0.20", "O 81 (In2GaZn) 2.88 0.44 0.05", "O 160 (InGaZn) 2.93 -0.10 0.20", "O 113 (In4) 2.96 0.16 0.10", "O 154 (In2Zn2) 3.04 0.25 0.26", "O 135 (In4) 3.09 -0.04 0.09", "O 127 (In3Zn) 3.18 -0.25 0.07", "O 146 (In2Zn, was In3Zn) 3.26 0.06 -0.03", "In 16 (4 O, was 5 O) 3.27 0.39 0.01", "O 76 (In3Ga) 3.36 0.41 0.01", "Zn 71 (4 O) 3.45 -0.10 0.08", "O 108 (InZn3) 3.45 0.34 0.15", "In 23 (5 O) 3.51 0.21 0.10", "Ga 32 (4 O) 3.52 0.32 0.07", "O 73 (In2Ga2) 3.62 0.90 -0.03", "Zn 49 (5 O) 3.76 0.06 0.07", "O 136 (In3Zn) 3.80 0.13 0.17", "Zn 61 (5 O) 3.81 0.12 0.03", "In 28 (6 O) 3.81 -0.25 -0.02", "O 119 (In2Zn2) 3.89 -0.25 0.03", "O 158 (InGaZn) 3.94 0.32 0.11"]}, "initial-state_shifts_in_r²SCAN_of_the_cell's_89_O": {"mean_change_from_the_perfect_film_of_the_15_within_4_Å_eV": 0.13, "greatest_eV": {"here": 0.9, "at_the_same_sites_in_the_perfect_film": 0.93}, "number_over_+0.8_eV": {"here": 2, "at_the_same_sites_in_the_perfect_film": 1}}, "rough_addition_to_the_shifts_beside_the_defect_if_it_were_alone,_with_no_background_or_free_carriers,_as_a_point_charge_in_the_film's_calculated_static_permittivity_eV": 0.19, "mean_seconds_for_one_hole_on_16_vCPUs,_with_the_last_two_starting_from_r²SCAN's_orbitals": {"the start in PBEsol": 146, "r²SCAN": 274, "LAK": 358, "HSE06": 2006}, "run_times": ["r²SCAN ground state, with core levels and field gradients, in VASP, 2 runs (162 atoms): 634 to 776 s each on 16 vCPUs (AMD EPYC, Intel Xeon).", "single points with a core hole in r²SCAN, then LAK, then HSE06, in VASP, 2 runs (162 atoms): 2,472 to 3,101 s each on 16 vCPUs (AMD EPYC).", "LAK ground state, with core levels and field gradients, in VASP (162 atoms): 956 s on 16 vCPUs (Intel Xeon).", "HSE06 ground state, with core levels and field gradients, in VASP (162 atoms): 4,047 s on 16 vCPUs (AMD EPYC)."]}